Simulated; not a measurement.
{"subject": "Diffusion of one Mo adatom on two layers of pseudomorphic Cu on Rh(111)", "series": ["Adatoms on two layers of pseudomorphic Cu on Rh(111), in which the adatom changes", "Mo adatoms on Rh(111), with a pseudomorphic cap beneath them, in which the cap changes"], "substrate": "The cell has Cu₃₂Rh₄₈ and one adatom, in 10.69 × 10.69 Å at 60°, and is 24.1 Å high. It was cut from the fcc crystal (a = 3.780 Å in PBEsol), with close-packed rows along x, and its lowest 32 atoms are held. The added element's arrangement is a chosen model, begun on the sites that continue the metal's own stacking, and wasn't compared with others, such as mixed, clustered or misfitted ones. The clean slab was relaxed in each semilocal method, also from one random shake, which found nothing lower by over 0.02 eV. No other reconstruction was tried, whatever the real face does.", "method": {"PBEsol": "Plane-wave PAW in the DFT code, with a cutoff of 420 eV (the middle of a smooth one), 3 × 3 k-points centred on Γ, Gaussian smearing of 0.15 eV extrapolated to zero, and a dipole correction. Spin is collinear, with a free moment. Each site and saddle is converged to 0.03 eV/Å on DFT's own forces, and each saddle's DFT curvature along its path is negative or nearly zero, unless a doubt says otherwise. Forces had an SCF tolerance of 1e-6 eV an atom, which is looser than the default. Each energy had the default, and the program's search for lower electronic states. In a magnetic slab that search keeps the order of the slab's moments.", "r²SCAN+rVV10": "Converged in the same way at its own lattice constant (+0.2%), with a cutoff of 450 eV. PBEsol's points didn't give its barriers, so it had a search of its own, from those paths.", "RPBE": "Converged in the same way at its own lattice constant (+1.9%), with a cutoff of 420 eV. PBEsol's points didn't give its barriers, so it had a search of its own, from those paths.", "search": "The learned potential PET-MAD-S v1.6.0 and then PET-OMat-S v1.0.0, corrected to this case's 23 PBEsol points, proposed the structures. From 6 unlike places it found 1 site and traced 1 path between sites, and 1 exchange with one surface atom, of which DFT followed the lowest if it came within about 0.6 eV of the hops. Every energy here is DFT's, but which sites a saddle joins, and the stability of each point in other directions, rest on that corrected potential.", "left_out": "The energies have no zero-point or thermal part, and no spin–orbit coupling. The cell is neutral, and the surface has no defects but those named."}, "known_errors": ["No measurement on a strained, capped, alloyed or partly covered metal was compared. Against 87 measured barriers on flat faces, mostly of metals, r²SCAN+rVV10's median error is 26% (0.08 eV), more often too high than too low, which misses our mark of 20%. Between cases that share an adatom or a substrate and differ by over 0.1 eV, it has the right order in 169 of 186 pairs, with a mean error of 47% of the mean difference. The measurements have errors too, and those of different laboratories sometimes differ severalfold. On the 67 that all three have, the median errors are 25% in r²SCAN+rVV10, 26% in PBEsol and 19% in RPBE.", "Against 26 measured adsorption energies of metal atoms, nearly all on metals, r²SCAN+rVV10's median error is 26% (0.53 eV; always guessing the measured median gives 15%), and it binds too strongly in 21. That misses our mark of 10%.", "A harder search from other starts, begun on another potential, was made for 24 random cases of this sort. It changed none of 31 barriers by over 0.03 eV, and 2 more had a value in only one of the searches. Rearranged structures are only met by chance, and it met one over 0.1 eV below the usual search's lowest in 1 of those cases. In one its lowest site was 1.6 eV (20%) higher.", "In 15 random cases on flat metals, two more layers with a finer k-mesh and more vacuum changed barriers by a mean of 0.01 eV (2% of their mean size) and at most 0.03 eV, and adsorption energies by a mean of 0.04 eV (1% or less of their mean size) and at most 0.14 eV. In 1 case the larger cell gave no barrier. In one more the two cells' lowest sites were unlike structures, 2.8 eV apart.", "In 11 random cases on flat metals, a wider cell changed barriers by a mean of 0.01 eV (3% of their mean size) and at most 0.07 eV, and adsorption energies by a mean of 0.04 eV (1% of their mean size) and at most 0.11 eV. In one more the two cells' lowest sites were unlike structures, 1.1 eV apart."], "meanings": "An adsorption energy is from the clean slab and the free atom, and is negative where the atom binds. A barrier for hopping is the highest saddle on the lowest route that was found from the adatom's lowest site to a copy of it, less that site's energy. A structure counts as rearranged, and not as a site, if an atom of the slab has left its place, or if the adatom lies over 2 Å below where it would touch the slab from above (by covalent radii). In an exchange the adatom takes a surface atom's place, and that atom becomes the adatom. Its barrier also counts from the lowest site.", "doubts": ["Some of these results are doubtful; see the notes after them."], "energies_eV": {"barrier for exchange with a surface atom": {"PBEsol": 0.291}, "adsorption energy": {"PBEsol": -2.989, "r²SCAN+rVV10": -2.468, "RPBE": -1.976}, "energy after an exchange, from the adatom's lowest site": {"PBEsol": -1.456}, "adsorption energy in the rearranged structure": {"PBEsol": -4.401}}, "agreement_between_methods": ["The barrier for hopping spans 0.115 eV among these 3 methods, or 246% of their mean size.", "The adsorption energy spans 1.013 eV among these 3 methods, or 41% of their mean size.", "They agree on the sign of each energy that more than one of them gives."], "rates_per_second": {"about": "At 25, 100, 250 and 400 °C, for crossing one copy of that saddle from the site that its barrier counts from, by transition-state theory with no tunnelling or recrossing. Every method takes PBEsol's prefactors, which treat the adatom alone, on a held slab, as a quantum harmonic oscillator. The prefactors haven't been checked against measurements, and an error of 0.1 eV in a barrier changes a rate 49-fold at 25 °C and 5.6-fold at 400 °C.", "exchange with a surface atom": {"prefactor": "7.4e12, 7.4e12, 7.3e12, 7.3e12 (assumed to be that for hopping in the easiest direction, so these rates may be tenfold off or more)", "PBEsol": "9.0e7, 8.6e8, 1.1e10, 4.8e10"}}, "routes_in_PBEsol": {"barrier for exchange with a surface atom": "On the corrected potential the Cu atom that is pushed out ends 2.8 Å from where the adatom was."}, "sites_and_saddles_in_PBEsol": {"lowest site": {"place": "an hcp hollow (above an atom of the second layer)", "nearest_neighbours_A": "3 Cu at 2.36, 1 Cu at 2.79", "height_over_the_clean_slab's_outermost_atom_A": 1.1, "most_displaced_atom_of_the_slab": "Cu, by 0.53 Å", "adatom's_Bader_charge_e": 0.43, "adatom's_Hirshfeld_moment_muB": 2.33, "cell's_moment_muB": 2.68, "change_in_the_work_function_eV": -0.23, "atoms_around_the_adatom_A": "Mo 0.00 0.00 0.00; Cu -1.79 1.03 -1.13; Cu 1.80 1.03 -1.13; Cu 0.00 -2.07 -1.13; Cu 0.00 0.00 -2.79; Cu 0.00 2.88 -1.04; Cu -2.50 -1.44 -1.04; Cu 2.50 -1.44 -1.04; Cu -1.34 2.37 -3.05; Cu 1.34 2.37 -3.05; Cu -2.72 -0.03 -3.05; Cu -1.38 -2.34 -3.05; Cu 2.72 -0.03 -3.05; Cu 1.38 -2.34 -3.05"}, "saddle of the hop": {"energy_over_the_lowest_site_eV": 0.12, "place": "an fcc hollow (above no atom of the second layer)", "nearest_neighbours_A": "1 Cu at 2.48, 1 Cu at 2.49, 1 Cu at 2.50", "height_over_the_clean_slab's_outermost_atom_A": 1.85, "most_displaced_atom_of_the_slab": "Cu, by 0.13 Å", "adatom's_Bader_charge_e": 0.35, "adatom's_Hirshfeld_moment_muB": 3.65, "cell's_moment_muB": 3.93, "change_in_the_work_function_eV": -0.51, "adatom's_rough_share_of_the_motion_along_the_path": 0.61, "atoms_around_the_adatom_A": "Mo 0.00 0.00 0.00; Cu -0.02 1.64 -1.86; Cu 1.42 -0.86 -1.85; Cu -1.44 -0.86 -1.85; Cu 2.59 1.48 -1.79; Cu -2.62 1.48 -1.80; Cu -0.01 -3.05 -1.80; Cu 1.31 0.74 -3.77; Cu -1.34 0.74 -3.77; Cu -0.01 -1.56 -3.77"}, "saddle of the exchange": {"energy_over_the_lowest_site_eV": 0.291, "nearest_neighbours_A": "1 Cu at 2.28, 2 Cu at 2.38, 1 Cu at 2.50", "height_over_the_clean_slab's_outermost_atom_A": 0.54, "most_displaced_atom_of_the_slab": "Cu, by 1.34 Å, with its neighbours 2 Cu at 2.18, 1 Mo at 2.28, 2 Cu at 2.43 Å", "adatom's_Bader_charge_e": 0.46, "adatom's_Hirshfeld_moment_muB": 1.79, "cell's_moment_muB": 2.34, "change_in_the_work_function_eV": 0.01, "adatom's_rough_share_of_the_motion_along_the_path": 0.49, "atoms_around_the_adatom_A": "Mo 0.00 0.00 0.00; Cu 0.00 -2.24 -0.46; Cu 1.69 1.58 -0.55; Cu -1.69 1.58 -0.56; Cu 0.00 0.71 -2.40; Cu 2.63 -0.87 -0.45; Cu -2.63 -0.86 -0.45; Cu 1.33 -1.63 -2.40; Cu -1.33 -1.63 -2.40; Cu 0.00 3.63 -0.52; Cu 2.72 0.61 -2.47; Cu -2.73 0.61 -2.47; Cu -1.85 -3.40 -0.41; Cu 1.84 -3.40 -0.41; Cu 1.33 2.97 -2.50; Cu -1.34 2.97 -2.50"}, "end of the exchange": {"energy_over_the_lowest_site_eV": -1.456, "nearest_neighbours_A": "1 Cu at 2.46, 1 Cu at 2.52, 2 Cu at 2.53, 2 Cu at 2.64, 2 Cu at 2.67, 1 Cu at 2.73, 1 Cu at 2.74", "height_over_the_clean_slab's_outermost_atom_A": 0.07, "most_displaced_atom_of_the_slab": "Cu, by 2.50 Å, with its neighbours 1 Cu at 2.36, 1 Cu at 2.37, 1 Mo at 2.46 Å", "place": "in the place of the atom that it pushed out", "adatom's_Bader_charge_e": 0.49, "adatom's_Hirshfeld_moment_muB": 0.0, "change_in_the_work_function_eV": -0.13, "atoms_around_the_adatom_A": "Mo 0.00 0.00 0.00; Cu -1.49 -0.86 1.77; Cu -1.35 -0.78 -1.98; Cu -0.04 1.55 -2.00; Cu 1.32 -0.81 -2.00; Cu 2.64 -0.01 -0.03; Cu 1.31 2.30 -0.03; Cu 1.32 -2.32 -0.01; Cu -1.35 2.30 -0.01; Cu -1.32 -2.39 -0.02; Cu -2.73 0.05 -0.02; Cu 2.64 1.52 -1.97; Cu -0.01 -3.10 -1.98; Cu -2.69 1.54 -1.98"}, "rearranged structure": {"energy_over_the_lowest_site_eV": -1.412, "nearest_neighbours_A": "1 Cu at 2.47, 2 Cu at 2.52, 1 Cu at 2.54, 2 Cu at 2.65, 2 Cu at 2.66, 2 Cu at 2.73", "height_over_the_clean_slab's_outermost_atom_A": 0.07, "most_displaced_atom_of_the_slab": "Cu, by 2.51 Å, with its neighbours 1 Cu at 2.37, 1 Cu at 2.45, 1 Cu at 2.51, 1 Cu at 2.52, 1 Cu at 2.61, 2 Cu at 2.64, 1 Cu at 2.69, 1 Mo at 2.73 Å", "adatom's_Bader_charge_e": 0.5, "adatom's_Hirshfeld_moment_muB": 0.44, "cell's_moment_muB": 0.59, "change_in_the_work_function_eV": -0.14, "atoms_around_the_adatom_A": "Mo 0.00 0.00 0.00; Cu 0.00 -1.72 1.77; Cu 1.33 -0.78 -1.99; Cu -1.33 -0.78 -1.99; Cu 0.00 1.55 -2.01; Cu -1.33 2.30 -0.03; Cu 1.33 2.30 -0.03; Cu 2.66 0.00 0.00; Cu -2.66 0.00 0.00; Cu 1.42 -2.33 -0.02; Cu -1.43 -2.33 -0.02; Cu 0.00 -3.07 -1.97; Cu 2.66 1.53 -1.97; Cu -2.67 1.53 -1.97"}}, "in_the_other_searches": {"r²SCAN+rVV10": {"lowest site": {"place": "an hcp hollow (above an atom of the second layer)", "nearest_neighbours_A": "3 Cu at 2.57", "size_of_the_adatom's_moment_muB": 4.21}, "saddle of the easiest hop": {"place": "0.2 Å from a bridge", "nearest_neighbours_A": "2 Cu at 2.52, 1 Cu at 2.77", "size_of_the_adatom's_moment_muB": 4.19}}, "RPBE": {"lowest site": {"place": "an fcc hollow (above no atom of the second layer)", "nearest_neighbours_A": "2 Cu at 2.59, 1 Cu at 2.66", "size_of_the_adatom's_moment_muB": 4.1}, "saddle of the easiest hop": {"place": "0.4 Å from an hcp hollow (above an atom of the second layer)", "nearest_neighbours_A": "1 Cu at 2.56, 1 Cu at 2.57, 1 Cu at 2.72", "size_of_the_adatom's_moment_muB": 4.06}}}, "clean_surface": {"work_function_eV": {"PBEsol": 4.66, "r²SCAN+rVV10": 4.6, "RPBE": 4.34}, "top_layer's_d_band_centre_from_the_Fermi_level_eV": {"PBEsol": {"Cu": -2.29}}, "largest_Hirshfeld_moment_of_an_atom_muB": {"PBEsol": 0.0, "r²SCAN+rVV10": 0.44, "RPBE": 0.0}}, "free_atom": {"moment_muB": {"PBEsol": 6.0, "r²SCAN+rVV10": 6.0, "RPBE": 6.0}}, "notes_on_the_results": {"doubts": ["The search met a structure in which the atom has gone beneath the surface, or displaced or reacted with its atoms, and which is 1.41 eV lower in PBEsol, 0.93 eV lower in r²SCAN+rVV10 and 1.19 eV lower in RPBE. So any barriers are those of a metastable adatom, and the barrier to that structure, which wasn't calculated, may be lower.", "The separate search in r²SCAN+rVV10 and RPBE gave a lower barrier for hopping in the easiest direction. Its saddle isn't quite PBEsol's, so the difference may be a missed path's, and not the functional's.", "For the lowest site, saddle of the hop and rearranged structure, the program warned in r²SCAN+rVV10 that it couldn't confirm the electronic state as the lowest.", "For the clean slab, the program warned in RPBE that it couldn't rule out a lower magnetic state.", "The methods give the adatom unlike spins at its lowest site, with 2.3 μB in PBEsol, 4.2 μB in r²SCAN+rVV10 and 4.1 μB in RPBE.", "The clean slab is magnetic in r²SCAN+rVV10 (up to 0.44 μB on an atom), but not in PBEsol and RPBE. That magnetism may be an error of the functional, which its values then carry."]}, "run_times": ["r²SCAN+rVV10 relaxation of a bulk metal in the DFT code (1 atoms): 9 s on 8 vCPUs (AMD EPYC).", "r²SCAN+rVV10 relaxation of a clean slab (80 atoms): 2,062 s on 16 vCPUs (Intel Xeon).", "PBEsol relaxation of a bulk metal in the DFT code (1 atoms): 8 s on 8 vCPUs (AMD EPYC).", "PBEsol relaxation of a clean slab, 2 runs (80 atoms): 46 to 319 s each on 16 vCPUs (AMD EPYC).", "search for sites and paths on the learned potential PET-MAD-S v1.6.0 (81 atoms): 354 s on 8 vCPUs (AMD EPYC).", "PBEsol single points that steer the search in the DFT code, 7 runs (81 atoms): 93 to 354 s each on 16 vCPUs (AMD EPYC, Intel Xeon, Intel Xeon 6975P-C).", "search for sites and paths on the learned potential PET-OMat-S v1.0.0, corrected to the DFT points so far, 11 runs (81 atoms): 168 to 527 s each on 8 vCPUs (AMD EPYC, Intel Xeon).", "PBEsol points that settle a minimum, and its search for lower states, in the DFT code, 3 runs (81 atoms): 482 to 1,051 s each on 16 vCPUs (Intel Xeon, Intel Xeon 6975P-C, Intel Xeon Platinum 8259CL).", "PBEsol points that settle a saddle, and its search for lower states, in the DFT code, 2 runs (81 atoms): 724 to 727 s each on 16 vCPUs (AMD EPYC 9755, Intel Xeon 6975P-C).", "PBEsol single point of a clean slab, with the search for lower states, in the DFT code (80 atoms): 616 s on 16 vCPUs (Intel Xeon).", "PBEsol states of a free atom in the DFT code (1 atoms): 10 s on 8 vCPUs (AMD EPYC).", "PBEsol single points for the adatom's vibrations in the DFT code, 2 runs (81 atoms): 356 to 569 s each on 16 vCPUs (AMD EPYC, Intel Xeon).", "r²SCAN+rVV10 single point of a clean slab, with the search for lower states, in the DFT code (80 atoms): 842 s on 16 vCPUs (Intel Xeon).", "r²SCAN+rVV10 states of a free atom in the DFT code (1 atoms): 25 s on 8 vCPUs (AMD EPYC).", "r²SCAN+rVV10 points that settle a minimum, and its search for lower states, in the DFT code, 3 runs (81 atoms): 822 to 2,314 s each on 16 vCPUs (AMD EPYC, Intel Xeon).", "r²SCAN+rVV10 points that settle a saddle, and its search for lower states, in the DFT code, 2 runs (81 atoms): 1,130 to 1,333 s each on 16 vCPUs (AMD EPYC).", "r²SCAN+rVV10 single points that steer the search in the DFT code, 2 runs (81 atoms): 502 to 560 s each on 16 vCPUs (AMD EPYC, Intel Xeon).", "RPBE relaxation of a bulk metal in the DFT code (1 atoms): 8 s on 8 vCPUs (AMD EPYC).", "RPBE relaxation of a clean slab, 2 runs (80 atoms): 97 to 1,158 s each on 16 vCPUs (AMD EPYC, Intel Xeon).", "RPBE single point of a clean slab, with the search for lower states, in the DFT code (80 atoms): 799 s on 16 vCPUs (AMD EPYC).", "RPBE states of a free atom in the DFT code (1 atoms): 9 s on 8 vCPUs (AMD EPYC).", "RPBE points that settle a minimum, and its search for lower states, in the DFT code, 4 runs (81 atoms): 419 to 1,484 s each on 16 vCPUs (AMD EPYC, Intel Xeon).", "RPBE points that settle a saddle, and its search for lower states, in the DFT code, 5 runs (81 atoms): 682 to 1,962 s each on 16 vCPUs (AMD EPYC, Intel Xeon, Intel Xeon 6975P-C, Intel Xeon Platinum 8375C).", "RPBE single points that steer the search in the DFT code, 4 runs (81 atoms): 72 to 230 s each on 16 vCPUs (AMD EPYC, Intel Xeon 6975P-C)."]}